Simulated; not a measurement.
{"formula": "VS2", "space_group": "P-3m1", "property": "phonon-limited electrical resistivity", "method": {"name": "An attempt at harmonic phonons and their coupling to each spin's electrons by linear response in PBEsol, without spin–orbit coupling", "program": "dft", "known_error": "It leaves out magnons and disorder of the spins, and in our tests it gave 0.24 to 0.79 times the measured resistivities of seven magnets that are ordered at 300 K, and Fe's current a polarisation of 21%, against 77% measured in a film (arXiv:2412.20531)."}, "notes": ["It's in PBEsol since the DFT code's linear response in r²SCAN doesn't take magnets.", "The remaining notes are on the crystal's structure and ground state.", "A real form can lie above another if it is made at high pressure or temperature. DFT can also misrank two forms, as r²SCAN puts rutile above anatase, and hcp Co above bcc.", "r²SCAN+rVV10 can give a metal moments that are too large, or that the real one lacks, and can choose the wrong order."], "caution": "The crystal's structure or ground state is in some doubt; see the notes after the results.", "structure": {"cell": {"a": 3.257, "c": 5.747}, "sites": [["V", "1a", 0, 0, 0], ["S", "2d", "1/3", "2/3", 0.2472]], "relaxed_in": "r²SCAN+rVV10", "starting_structure": "a calculated one from the Materials Project"}, "values": {"resistivity_300K_microohm_cm": null}, "ground_state": {"method": "r²SCAN+rVV10", "program": "dft", "energy_above_hull_meV_per_atom": 27, "magnetic_order": "ferromagnetic", "kind_of_order_is_decided_in_this_method": false}, "notes_on_the_results": {"notes": ["No value is given. PBEsol loses its moments, so the response would be of another state than the ground state's. Either state may be the real one.", "The remaining notes are on the crystal's structure and ground state.", "Another structure of this formula, one from the Materials Project in space group P6_3/mmc, lies 13 meV per atom below the crystal.", "The magnetic order is undecided, since the lowest states are too close to rank with confidence.", "The V ions lie on a symmetry axis and, by a rough count from the net moment, may have their d level partly filled, and no run started from a Jahn–Teller distortion that alternates from ion to ion. So r²SCAN+rVV10 could have missed a gap that needs such a distortion, or an order of the orbitals or charges.", "The ground state's bands, in r²SCAN+rVV10, touch or overlap only slightly, and that functional can close a real gap."]}, "run_times": {"this_property": ["PBEsol single point (3 atoms, 196 k-points, spin-polarised): 5 s on 4 vCPUs (AMD EPYC).", "PBEsol relaxation (3 atoms, 972 k-points, spin-polarised, 11 steps): 22 s on 4 vCPUs (AMD EPYC).", "PBEsol relaxation, 2 runs (3 atoms, 5,184 k-points): 9 s (spin-polarised, 2 steps) and 10 s (6 steps) on 16 vCPUs (AMD EPYC).", "Together these used 6.9 vCPU-minutes."]}}